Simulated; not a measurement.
{"formula": "Ni9InGe2", "space_group": "P4/mmm", "property": "magnetic ground state among collinear orders", "method": {"name": "r²SCAN", "program": "dft", "known_error": "On metals of V to Ni other than oxides and halides in our tests, it told rightly whether a magnet has a net moment or is an antiferromagnet in 82 of 96, made strong magnets' net moments 14% too large on average, and gave moments to 13 of 22 that have no magnetic order. Its competing phases and elements may have used any of our builds. Put on one zero, their energies agreed within 0.13 meV per atom in nine of ten, but about one magnetic run in fifty ended in another state."}, "notes": ["The moments are spins alone, and a site's is that within a sphere whose radius is about 0.4 of its atom's shortest bond.", "A label such as Ni1 counts that element's sites, in the structure's order.", "Moments that are too large can reverse the polarisation's sign, as they do in iron.", "In our tests r²SCAN made most magnetic metals' net moments too large, a few by over half. A weak moment can be several times too large, and even a large one may not be real."], "caution": "Some of these results are doubtful; see the notes after them.", "values": {"magnetic_order": "ferromagnetic", "kind_of_order_is_decided_in_this_method": false, "net_moment_μB_per_formula_unit": 1.38, "magnetisation_T": 0.12, "site_moments_μB": {"Ni1": 0.13, "Ni2": 0.18, "Ni3": 0.23, "Ni4": 0.18}, "spin_polarisation_at_fermi_level_percent": -72, "list_of_orders": [{"order": "parallel spins", "energy_meV_per_magnetic_atom": 0}, {"order": "spins opposed in none of the Ni3–Ni3 pairs at 3.44 Å and all of the Ni4–Ni4 pairs at 3.86 Å", "energy_meV_per_magnetic_atom": 0.7}, {"order": "spins opposed in all of the Ni3–Ni3 pairs at 3.44 Å and all of the Ni4–Ni4 pairs at 3.86 Å (0.2 μB on only 3/4 of the Ni)", "energy_meV_per_magnetic_atom": 5.0}]}, "structure": {"cell": {"a": 3.593, "c": 10.749}, "sites": [["Ni", "1a", 0, 0, 0], ["Ni", "2e", 0, 0.5, 0.5], ["Ni", "2g", 0, 0, 0.3401], ["Ni", "4i", 0, 0.5, 0.1797], ["In", "1c", 0.5, 0.5, 0], ["Ge", "2h", 0.5, 0.5, 0.3365]], "relaxed_in": "r²SCAN", "starting_structure": "a calculated one from the Alexandria database"}, "ground_state": {"method": "r²SCAN", "program": "dft", "energy_above_hull_meV_per_atom": 29}, "notes_on_the_results": {"notes": ["By their coarse meshes of k-points, the list's energies can be several meV off.", "The polarisation is averaged over about 0.1 eV, and is negative since it favours the minority spin.", "The magnetic order is undecided, since the lowest states are too close to rank with confidence. One of them has opposed spins and no net moment, and the values are for another. DFT often gives a metal weak moments that the real one lacks, so this one's may not be real.", "This is the lowest state found from 21 collinear starts. The list's distances and energies, per Ni, are from rougher runs with fewer k-points, on the structure relaxed from parallel spins. With the full k-points, and relaxed only where that promised a gain, the best other state lies 0.6 meV per Ni higher. The list leaves out the state without moments, which lies at +5.6."]}}